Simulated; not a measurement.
{"formula": "Rb3HoY2Se6", "space_group": "C2/m", "property": "effective masses", "method": {"name": "r²SCAN+rVV10 without spin–orbit coupling or phonons, as the bare bands' conductivity masses, averaged over each edge's carriers at 300 K", "program": "Our DFT code and BoltzTraP2 26.3.1", "known_error": "We have no test with 4f electrons in the core, and in our tests against HSE06 with spin–orbit coupling, r²SCAN's mean masses were 8% off for the electrons of 12 semiconductors and 13% off for the holes of nine, which were mostly too light."}, "notes": ["A carrier's mass is the harmonic mean over directions.", "The distance to the next band is the least at one k-point, among the states within 0.1 eV of the edge.", "Real 4f levels, which are left out, can lie within the gap, and then take the place of a band edge.", "Spin–orbit coupling splits a degenerate valence top, and can make the holes' density-of-states mass lighter.", "Coordinates of k are in the reciprocal axes of the conventional cell.", "The remaining notes are on the crystal's structure and ground state.", "Ho is calculated as trivalent, with its 4f electrons held in the core, so their moment and levels are left out. Its PAW file is pslibrary's, regenerated with an added f projector that was set by agreement with VASP.", "The gap in r²SCAN+rVV10 is usually too narrow, but the 4f levels that are left out, above all Pr's and Tb's, can really lie inside a wide gap, and make the real one narrower still."], "structure": {"cell": {"a": 7.257, "b": 12.569, "c": 8.256, "beta": 107.04}, "sites": [["Rb", "2a", 0, 0, 0], ["Rb", "4g", 0, 0.333, 0], ["Ho", "2d", 0, 0.5, 0.5], ["Y", "4h", 0, 0.1666, 0.5], ["Se", "4i", 0.2343, 0, 0.6974], ["Se", "8j", 0.2315, 0.3342, 0.6972]], "relaxed_in": "r²SCAN+rVV10", "starting_structure": "a calculated one from the Alexandria database"}, "values": {"electron_mass_mₑ": 0.53, "electron_masses_by_direction_mₑ": {"along a": 0.47, "along b": 0.47, "normal to the ab plane": 0.69}, "electron_density_of_states_mass_mₑ": 1.3, "effective_density_of_conduction_states_at_300_K_per_cm3": 3.9e+19, "conduction_bottom_at": "zone-boundary point k = (0.5, 0.5, −0.5)", "distance_to_the_next_conduction_band_eV": 0.32, "hole_mass_mₑ": 0.74, "hole_masses_by_direction_mₑ": {"along b": 0.53, "along a": 0.53, "normal to the ab plane": 3.5}, "hole_density_of_states_mass_mₑ": 1.5, "effective_density_of_valence_states_at_300_K_per_cm3": 4.4e+19, "valence_top_at": "Γ", "distance_to_the_next_valence_band_eV": 0.0}, "ground_state": {"method": "r²SCAN+rVV10", "program": "our DFT code", "energy_above_hull_meV_per_atom": 0, "magnetic_order_without_4f_moments": "none"}, "notes_on_the_results": {"notes": ["Two bands meet at the valence top, to within 5 meV."]}, "run_times": {"this_property": ["Our DFT code, r²SCAN+rVV10 single point with band energies, 6 runs (12 atoms, 24 k-points): from 7 s (bands at 55 k-points) to 50 s (bands at 320 k-points) on 16 vCPUs (Intel Xeon), summing to 2.9 min.", "BoltzTraP2, band interpolation and Boltzmann transport (12 atoms, 6 bands, 669 irreducible k-points): 31 s on 4 vCPUs (AMD EPYC).", "Together these used 49 vCPU-minutes."]}}